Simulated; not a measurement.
{"formula": "HgGa2S4", "space_group": "I-4", "property": "Seebeck coefficient against doping and temperature", "of": {"carriers": "holes"}, "method": {"name": "Boltzmann equation at a constant relaxation time, on HSE06's bands with spin–orbit coupling, as our own script fitted them to its levels and r²SCAN's", "program": "The DFT code and BoltzTraP2 26.3.1", "known_error": "In our only tests with gaps over 1 eV in r²SCAN, on three oxides and TiCoSb, whose gaps reach 2.2 eV, it fell short of all 14 measured coefficients, typically by a third."}, "notes": ["BoltzTraP2 interpolated the bands from 277 k-points that symmetry leaves distinct, and misses further points near the edges by about 1 meV.", "Each mass is that of one parabolic band with as many holes and the same conductivity or Seebeck coefficient.", "The values without an axis are for grains of all orientations side by side.", "While one sign of carrier conducts, the coefficient depends on how the relaxation time changes with energy, and not on its length. The second set of values has scattering in proportion to the density of states, which in doped crystals missed measurements by more, nearly always falling short, and sometimes had the wrong sign.", "Doping only moves the Fermi level in the static crystal's bands, which is crude at 10²¹ per cm³. Phonon drag and polarons are left out, and whether the crystal can be so doped or so heated isn't calculated.", "The remaining notes are on the crystal's structure and ground state.", "The gap in r²SCAN is typically 20 to 30% too narrow, by our tests."], "caution": "Some of these results are doubtful; see the notes after them.", "values": {"net_doping_per_cm3": [1e+18, 1e+19, 1e+20, 1e+21], "seebeck_coefficient_microvolt_per_K": {"300 K": [642, 445, 261, 111], "600 K": [754, 556, 360, 175], "900 K": [802, 603, 406, 212]}, "seebeck_coefficient_with_scattering_by_density_of_states_microvolt_per_K": {"300 K": [487, 296, 142, 55], "600 K": [647, 450, 260, 106], "900 K": [726, 527, 332, 155]}, "seebeck_coefficient_by_axis_microvolt_per_K": {"a": {"300 K": [636, 440, 256, 109], "600 K": [751, 553, 357, 174], "900 K": [801, 603, 405, 212]}, "c": {"300 K": [653, 457, 272, 113], "600 K": [759, 561, 364, 176], "900 K": [803, 605, 407, 212]}}, "conductivity_over_relaxation_time_1e18_per_ohm_m_s": {"300 K": [0.022, 0.22, 2.2, 20], "600 K": [0.019, 0.19, 1.9, 17], "900 K": [0.016, 0.16, 1.6, 14]}, "conductivity_over_relaxation_time_by_axis_1e18_per_ohm_m_s": {"a": {"300 K": [0.022, 0.22, 2.2, 19], "600 K": [0.018, 0.18, 1.8, 16], "900 K": [0.015, 0.15, 1.5, 14]}, "c": {"300 K": [0.022, 0.22, 2.3, 23], "600 K": [0.021, 0.21, 2.0, 19], "900 K": [0.017, 0.17, 1.7, 16]}}, "fermi_level_below_the_valence_band_top_eV": {"300 K": [-0.1, -0.04, 0.02, 0.12], "600 K": [-0.3, -0.18, -0.06, 0.08], "900 K": [-0.52, -0.34, -0.16, 0.04]}, "conductivity_mass_in_electron_masses": {"300 K": [1.3, 1.3, 1.3, 1.4], "600 K": [1.5, 1.5, 1.5, 1.6], "900 K": [1.8, 1.8, 1.8, 1.9]}, "seebeck_mass_in_electron_masses": {"300 K": [3.2, 3.2, 3.5, 4.1], "600 K": [3.8, 3.8, 3.8, 3.9], "900 K": [3.6, 3.6, 3.6, 3.6]}, "highest_power_factor_over_relaxation_time_1e10_W_per_m_K2_s": {"300 K": 25, "600 K": 53, "900 K": 65}, "doping_at_that_power_factor_per_cm3": {"300 K": 8e+20, "600 K": 1e+21, "900 K": 1e+21}, "seebeck_coefficient_at_that_power_factor_microvolt_per_K": {"300 K": 126, "600 K": 175, "900 K": 212}, "gap_of_these_bands_eV": 2.63}, "structure": {"cell": {"a": 5.588, "c": 10.26}, "sites": [["Hg", "2a", 0, 0, 0], ["Ga", "2b", 0, 0, 0.5], ["Ga", "2c", 0, 0.5, 0.25], ["S", "8g", 0.2306, 0.2269, 0.6365]], "relaxed_in": "r²SCAN", "starting_structure": "a measured one from the Crystallography Open Database"}, "ground_state": {"method": "r²SCAN", "program": "dft", "energy_above_hull_meV_per_atom": 0, "magnetic_order": "none"}, "notes_on_the_results": {"notes": ["The bands are r²SCAN's, corrected by a fit to HSE06's own levels at 55 k-points. Near the edges the fit misses a point that is left out of it by about 2 meV, on average.", "The bands have a gap of 2.63 eV, against a gap of 2.04 eV in r²SCAN with spin–orbit coupling.", "Within 0.3 eV of their top, the valence bands have maxima at Γ (one valley), at Γ (one valley, 0.03 eV lower) and at Γ (one valley, 0.12 eV lower).", "The highest power factor is sought among the dopings of 10¹⁷ to 10²¹ per cm³ that give the coefficient the carriers' own sign, and leave the Fermi level within 0.5 eV of the gap. At 600 and 900 K it is still rising at one of those limits.", "The remaining notes are on the crystal's structure and ground state.", "Learned potentials relaxed some other structures of this formula and put them higher, and DFT didn't calculate them, so one may still be lower."]}, "run_times": {"this_property": ["r²SCAN+SOC single point with band energies, 3 runs (7 atoms, 4×4×4 k-mesh): from 9 s (bands at 39 k-points) to 23 s (bands at 138 k-points) on 16 vCPUs (AMD EPYC), summing to 53 s.", "r²SCAN+SOC single point with band energies, 3 runs (7 atoms, 4×4×4 k-mesh): from 12 s (bands at 3 k-points) to 14 s (bands at 8 k-points) on 4 vCPUs (AMD EPYC), summing to 39 s.", "Gaussian-process model of a hybrid's correction to the bands, 3 runs: 2 to 3 s each on 4 vCPUs (AMD EPYC), summing to 8 s.", "HSE06+SOC single point with band energies, 2 runs (7 atoms, 32 k-points, light settings): 70 s (bands at 20 k-points) and 93 s (bands at 27 k-points) on 16 vCPUs (AMD EPYC).", "BoltzTraP2, band interpolation and Boltzmann transport (7 atoms, 12 bands, 277 irreducible k-points): 21 s on 4 vCPUs (AMD EPYC).", "BoltzTraP2, band interpolation and search for valleys (7 atoms, 12 bands, 277 irreducible k-points): 17 s on 4 vCPUs (AMD EPYC).", "Together these used 63 vCPU-minutes."]}}